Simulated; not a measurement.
{"formula": "Cs2TeBr6", "space_group": "Fm-3m", "property": "Seebeck coefficient against doping and temperature", "of": {"carriers": "electrons"}, "method": {"name": "Boltzmann equation at a constant relaxation time, on HSE06's bands with spin–orbit coupling, as our own script fitted them to its levels and r²SCAN's", "program": "The DFT code and BoltzTraP2 26.3.1", "known_error": "In our only tests with gaps over 1 eV in r²SCAN, on three oxides and TiCoSb, whose gaps reach 2.2 eV, it fell short of all 14 measured coefficients, typically by a third."}, "notes": ["BoltzTraP2 interpolated the bands from 98 k-points that symmetry leaves distinct, and misses further points near the edges by about 1 meV.", "Each mass is that of one parabolic band with as many electrons and the same conductivity or Seebeck coefficient.", "While one sign of carrier conducts, the coefficient depends on how the relaxation time changes with energy, and not on its length. The second set of values has scattering in proportion to the density of states, which in doped crystals missed measurements by more, nearly always falling short, and sometimes had the wrong sign.", "The highest power factor is sought among the dopings of 10¹⁷ to 10²¹ per cm³ that give the coefficient the carriers' own sign, and leave the Fermi level within 0.5 eV of the gap.", "Doping only moves the Fermi level in the static crystal's bands, which is crude at 10²¹ per cm³. Phonon drag and polarons are left out, and whether the crystal can be so doped or so heated isn't calculated.", "The remaining notes are on the crystal's structure and ground state.", "The gap of a halide in r²SCAN+rVV10 is typically 25 to 35% too narrow, by our tests."], "values": {"net_doping_per_cm3": [1e+18, 1e+19, 1e+20, 1e+21], "seebeck_coefficient_microvolt_per_K": {"300 K": [-507, -311, -135, -34], "600 K": [-600, -402, -212, -61], "900 K": [-650, -452, -257, -80]}, "seebeck_coefficient_with_scattering_by_density_of_states_microvolt_per_K": {"300 K": [-452, -258, -91, 17], "600 K": [-539, -342, -154, -2], "900 K": [-589, -391, -197, -25]}, "conductivity_over_relaxation_time_1e18_per_ohm_m_s": {"300 K": [0.062, 0.62, 5.9, 40], "600 K": [0.055, 0.55, 5.2, 35], "900 K": [0.045, 0.45, 4.3, 30]}, "fermi_level_above_the_conduction_band_bottom_eV": {"300 K": [-0.09, -0.03, 0.06, 0.26], "600 K": [-0.24, -0.11, 0.02, 0.24], "900 K": [-0.41, -0.23, -0.04, 0.21]}, "conductivity_mass_in_electron_masses": {"300 K": [0.45, 0.45, 0.47, 0.7], "600 K": [0.51, 0.52, 0.54, 0.8], "900 K": [0.62, 0.62, 0.65, 0.94]}, "seebeck_mass_in_electron_masses": {"300 K": [1.1, 1.1, 1.1, 1.1], "600 K": [1.1, 1.1, 1.1, 1.0], "900 K": [1.1, 1.1, 1.1, 0.93]}, "highest_power_factor_over_relaxation_time_1e10_W_per_m_K2_s": {"300 K": 11, "600 K": 26, "900 K": 34}, "doping_at_that_power_factor_per_cm3": {"300 K": 1e+20, "600 K": 2e+20, "900 K": 3e+20}, "seebeck_coefficient_at_that_power_factor_microvolt_per_K": {"300 K": -135, "600 K": -155, "900 K": -174}, "gap_of_these_bands_eV": 2.41}, "structure": {"cell": {"a": 10.866}, "sites": [["Cs", "8c", 0.25, 0.25, 0.25], ["Te", "4a", 0, 0, 0], ["Br", "24e", 0.2499, 0, 0]], "relaxed_in": "r²SCAN+rVV10", "starting_structure": "a measured one from the Crystallography Open Database"}, "ground_state": {"method": "r²SCAN+rVV10", "program": "dft", "energy_above_hull_meV_per_atom": 0, "magnetic_order": "none"}, "notes_on_the_results": {"notes": ["The bands are r²SCAN's, corrected by a fit to HSE06's own levels at 46 k-points. Near the edges the fit misses a point that is left out of it by about 1 meV, on average.", "The bands have a gap of 2.41 eV, against a gap of 2.03 eV in r²SCAN with spin–orbit coupling.", "Within 0.3 eV of their bottom, the conduction bands have minima at L (4 valleys) and at Γ (one valley, 0.26 eV higher). Valleys with a barrier of under 15 meV between them count as one."]}, "run_times": {"this_property": ["r²SCAN single point, 2 runs (9 atoms): 5 s (3×3×3 k-mesh) and 6 s (5×5×5 k-mesh) on 4 vCPUs (AMD EPYC).", "r²SCAN single point with band energies, 2 runs (9 atoms, 3×3×3 k-mesh): 6 s (bands at 13 k-points) and 8 s (bands at 22 k-points) on 4 vCPUs (AMD EPYC).", "r²SCAN+SOC single point with band energies, 4 runs (9 atoms, 3×3×3 k-mesh): from 5 s (bands at 11 k-points) to 47 s (bands at 42 k-points) on 16 vCPUs, summing to 76 s.", "r²SCAN+SOC single point with band energies (9 atoms, 3×3×3 k-mesh, bands at 3 k-points): 8 s on 4 vCPUs (Intel Xeon).", "Gaussian-process model of a hybrid's correction to the bands, 3 runs: 1 s each on 4 vCPUs (AMD EPYC), summing to 3 s.", "HSE06+SOC single point with band energies, 2 runs (9 atoms, 16 k-points, light settings): 64 s (bands at 19 k-points) and 66 s (bands at 24 k-points) on 16 vCPUs (AMD EPYC).", "BoltzTraP2, band interpolation and Boltzmann transport (9 atoms, 8 bands, 98 irreducible k-points): 4 s on 4 vCPUs (AMD EPYC).", "BoltzTraP2, band interpolation and search for valleys (9 atoms, 8 bands, 98 irreducible k-points): 3 s on 4 vCPUs (AMD EPYC).", "Together these used 58 vCPU-minutes."]}}